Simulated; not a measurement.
{"formula": "Cs3BiSe3", "space_group": "P2_13", "property": "piezoelectric response", "method": {"name": "r²SCAN+rVV10, from the Berry phases and stresses of strained cells, the Born charges and the vibrations at Γ, at 0 K, with the response to a field in r²SCAN", "program": "dft", "known_error": "In our tests of r²SCAN on three crystals like wurtzite, d₃₃ was 2 to 20% from the measured one, and a soft crystal's coefficients, or those whose electrons' and atoms' parts largely cancel, can be much further off."}, "notes": ["The coefficients are the independent ones of one domain, in Voigt's notation, with x along a and y in the plane of a and b. e is for a held strain, and d for a free crystal. Both change sign in the inverted crystal.", "The values leave out spin–orbit coupling.", "The remaining notes are on the crystal's structure and ground state.", "Without spin–orbit coupling, the gap in r²SCAN+rVV10 of a compound of Pb, Bi or Po can be far wider than the real one, as it is in PbTe and Bi₂Te₃.", "With spin–orbit coupling a gap in r²SCAN+rVV10 is usually too narrow, so it needn't be nearer the real one than the gap without."], "caution": "Some of these results are doubtful; see the notes after them.", "structure": {"cell": {"a": 10.538}, "sites": [["Cs", "4a", 0.0674, 0.0674, 0.0674], ["Cs", "4a", 0.3126, 0.3126, 0.3126], ["Cs", "4a", 0.8239, 0.8239, 0.8239], ["Bi", "4a", 0.5322, 0.5322, 0.5322], ["Se", "12b", 0.0028, 0.2077, 0.3915]], "relaxed_in": "r²SCAN+rVV10", "starting_structure": "a calculated one from the Materials Project"}, "values": {"largest_longitudinal_e_C_per_m2": 0.01, "largest_longitudinal_d_pC_per_N": 1.0, "largest_shear_d_pC_per_N": 1.7, "size_of_hydrostatic_d_pC_per_N": 0.0, "largest_longitudinal_g_mV_m_per_N": 14.6, "largest_thickness_coupling_k2_percent": 0.0, "largest_shear_thickness_coupling_k2_percent": 0.0, "largest_clamped_film_e31f_C_per_m2": 0.01, "largest_harvesting_figure_GPa": 0.0, "e_C_per_m2": {"e14": 0.01}, "d_pC_per_N": {"d14": 1.7}, "elastic_constants_GPa": {"C11": 22.2, "C12": 7.4, "C44": 5.1}}, "ground_state": {"method": "r²SCAN+rVV10", "program": "dft", "energy_above_hull_meV_per_atom": 0, "magnetic_order": "none"}, "notes_on_the_results": {"notes": ["The longitudinal e is largest in size along [111], at +0.01 C/m². Of that, −0.01 comes from the electrons with the atoms held, and +0.02 from the atoms' shifts.", "A plate's most nearly longitudinal thickness vibration has a coupling k² of under 0.1%, however the plate is cut. A shear thickness vibration's k² is under 0.1% in any cut.", "In a film that its substrate holds in the plane, the transverse coefficient e₃₁,f, which is the charge on its faces for a stretch in the plane, is up to 0.01 C/m² in size, with the film's normal along (x, y, z) = (0.42, 0.42, 0.81). The harvesting figure e₃₁,f²/ε is under 0.1 GPa.", "In size, the largest longitudinal d is 1.0 pC/N, along [111]. The largest voltage coefficient g of a plate with electrodes on its faces, which is d over the free crystal's permittivity, both along its normal, is 14.6 mV m/N, along [111]. The largest shear coefficient of any cut is 1.7 pC/N in size, with the field along [001], and the shear in the plane normal to the field. The crystal isn't polar, so an equal pressure on all sides gives no polarisation.", "No total e here reaches 0.1 C/m², and two programs' values can differ by 0.02 C/m², so e and the figures that follow from it are rough.", "The remaining notes are on the crystal's structure and ground state.", "The ground state's band edges weren't searched for again with spin–orbit coupling, so its gap with that may be too wide."]}, "run_times": {"this_property": ["r²SCAN+rVV10 finite-difference Γ-point phonons with their ground state (28 atoms, 3×3×3 k-mesh): 7.7 min on 16 vCPUs (Intel Xeon).", "r²SCAN DFPT permittivity and Born charges with their ground state (28 atoms, 3×3×3 k-mesh, further k-points of its own for the field's response): 32 s on 16 vCPUs (AMD EPYC).", "r²SCAN+rVV10 single point with Berry-phase polarisation, 3 runs (28 atoms, 3×3×3 k-mesh): 24 to 38 s each on 16 vCPUs (Intel Xeon), summing to 94 s.", "Together these used 2.6 vCPU-hours."]}}